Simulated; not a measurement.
{"material": "GaP₀.₆₈₇₅Sb₀.₃₁₂₅/Ge on Ge(110)", "family": "junctions between semiconductors of different families", "design": {"substrate": "Ge", "face": "110", "first": "GaP0.6875Sb0.3125", "second": "Ge"}, "junction": "GaP₀.₆₈₇₅Sb₀.₃₁₂₅/Ge on Ge(110)", "substrate": "Ge", "face": "110", "method": "VASP. Each layer is strained to the substrate's lattice and relaxed in r²SCAN+rVV10. Its band edges are HSE06's, plus the shift that spin–orbit coupling gives the valence edge in r²SCAN. A superlattice of the two, relaxed in r²SCAN, lines them up. An alloy's conduction edge is the centre of its lowest unfolded valley. Its valence edge comes from the centre of its cell's three top levels, split again by the standard three-band formula, with its parents' calculated splitting under this strain and the cell's own strength of spin–orbit coupling.", "check_against_measurements": {"summary": "Against 14 measured junctions between families, the barrier for holes missed by 0.38 eV on average and by up to 0.75. Ten have germanium or its tin alloy as one side, six of them from one laboratory, and all ten steps came out too large in size. Only two join a III–V to a II–VI, and both came out about 0.2 eV too small. The other two, with silicon and copper chloride, came out 0.6 eV too small, and silicon-rich layers were left out of these rules after that was seen. Ten were measured on (001), where the offset depends on the interface's make-up, and all were calculated on (110). Barriers for electrons missed by 0.34 on average, their changes were no better than predicting none, and the gaps weren't scored.", "properties": {"barrier for holes": {"bar": "missed, with values 0.38 eV off on average against a bar of 0.34, though its error in a change is 0.17 where predicting no change has 0.49", "least_change_taken_as_resolved": "0.65 eV"}}, "failed": {"barrier for electrons": "an error in a change of 0.34 eV, against a bar of 0.17 and 0.33 for predicting no change"}}, "limits": "The atoms are at rest and the interfaces abrupt. Each layer is taken as coherent and uniform, whether or not it could be grown so. This method's gaps are mostly too small, by up to about 0.3 eV in cubic III–V compounds, 0.5 in cubic II–VI ones and 0.9 in ZnO, so it can close a narrow gap that is really open. Real interfaces between families mix and dope each other, which is left out. Against the centre of the top levels in cells of 256 atoms, in r²SCAN without spin–orbit coupling, an alloy's valence edge was mostly within 0.04 eV, but up to 0.12 too low in alloys of very unlike anions, whose highest, partly localised level lay up to 0.18 above it. The small cell also mixes the valleys, so the conduction edge can lie 0.3 eV above the cell's lowest level, and is then uncertain by about 0.1.", "definition": "A barrier is the step in energy that a carrier meets in passing from the first layer into the second, as the mean of the superlattice's two interfaces. For electrons it is the second layer's conduction edge less the first's, and for holes the first layer's valence edge less the second's.", "barriers_eV": {"HSE06": {"electrons": -0.343, "holes": -0.443}, "HSE06 with spin–orbit coupling": {"electrons": -0.343, "holes": -0.417}}, "alignment_as_calculated": "of type I, with both carriers in the second layer, though its smaller barrier is near enough to zero for the method's error to change the type", "first_layer": {"material": "GaP0.6875Sb0.3125", "cell": "one special quasirandom structure of 32 atoms", "unstrained_a_by_Vegards_law_A": 5.646, "mean_strain_in_plane_percent": 0.07, "strain_along_growth_axis_percent": -0.04, "mean_tensile_stress_in_plane_GPa": 0.2, "mean_bond_lengths_A": {"Ga–P": 2.389, "Ga–Sb": 2.582}, "band_gap_eV": {"HSE06": 1.598, "HSE06 with spin–orbit coupling": 1.476}, "HSE06_valleys_above_conduction_edge_eV": {"Δ": [0.08, 0.08, 0.0], "L": [0.03, 0.02, 0.02, 0.04], "X": [0.15, 0.16, 0.06], "Γ": [0.09]}, "splitting_of_top_two_valence_bands_from_its_parents_under_this_strain_eV": 0.005, "small_cells_own_highest_level_above_the_valence_edge_eV": 0.096, "structure_before_relaxing": {"cell_A": [[7.99, 0.0, 0.0], [0.0, 11.3, 0.0], [0.0, 0.0, 7.981]], "symbols": ["Ga", "P", "Ga", "P", "Ga", "Sb", "Ga", "P", "Ga", "P", "Ga", "P", "Ga", "P", "Ga", "Sb", "Ga", "P", "Ga", "P", "Ga", "P", "Ga", "P", "Ga", "P", "Ga", "Sb", "Ga", "Sb", "Ga", "Sb"], "positions_A": [[0.0, 0.0, 0.998], [0.0, 1.412, 2.993], [1.998, 2.825, 2.993], [1.998, 4.238, 0.998], [0.0, 0.0, 4.988], [0.0, 1.412, 6.984], [1.998, 2.825, 6.984], [1.998, 4.238, 4.988], [0.0, 5.65, 0.998], [0.0, 7.062, 2.993], [1.998, 8.475, 2.993], [1.998, 9.888, 0.998], [0.0, 5.65, 4.988], [0.0, 7.062, 6.984], [1.998, 8.475, 6.984], [1.998, 9.888, 4.988], [3.995, 0.0, 0.998], [3.995, 1.412, 2.993], [5.993, 2.825, 2.993], [5.993, 4.238, 0.998], [3.995, 0.0, 4.988], [3.995, 1.412, 6.984], [5.993, 2.825, 6.984], [5.993, 4.238, 4.988], [3.995, 5.65, 0.998], [3.995, 7.062, 2.993], [5.993, 8.475, 2.993], [5.993, 9.888, 0.998], [3.995, 5.65, 4.988], [3.995, 7.062, 6.984], [5.993, 8.475, 6.984], [5.993, 9.888, 4.988]]}, "structure_after_relaxing": {"cell_A": [[7.99, 0.0, 0.0], [0.0, 11.3, 0.0], [0.0, 0.0, 7.981]], "symbols": ["Ga", "P", "Ga", "P", "Ga", "Sb", "Ga", "P", "Ga", "P", "Ga", "P", "Ga", "P", "Ga", "Sb", "Ga", "P", "Ga", "P", "Ga", "P", "Ga", "P", "Ga", "P", "Ga", "Sb", "Ga", "Sb", "Ga", "Sb"], "positions_A": [[0.13, 0.018, 1.161], [0.021, 1.548, 2.939], [1.99, 2.869, 2.983], [2.001, 4.236, 1.031], [-0.007, 0.16, 4.787], [0.01, 1.487, 6.996], [2.102, 2.992, 6.98], [2.002, 4.231, 4.943], [0.004, 5.578, 1.013], [0.019, 6.948, 2.975], [2.014, 8.328, 2.891], [2.001, 9.886, 1.071], [0.03, 5.604, 4.979], [0.052, 6.943, 7.012], [1.865, 8.491, 7.134], [1.996, 9.897, 4.961], [3.873, 0.114, 1.01], [3.973, 1.522, 2.978], [5.999, 2.849, 2.965], [5.987, 4.243, 1.035], [3.985, 0.25, 5.005], [3.964, 1.542, 7.018], [5.871, 2.963, 7.009], [5.988, 4.236, 4.951], [3.992, 5.509, 1.125], [3.962, 6.934, 2.965], [5.962, 8.189, 2.985], [5.99, 9.877, 1.046], [3.972, 5.534, 4.845], [3.984, 6.986, 6.994], [6.173, 8.351, 6.98], [5.98, 9.886, 4.931]]}}, "second_layer": {"material": "Ge", "cell": "four atoms", "unstrained_a_by_Vegards_law_A": 5.65, "mean_strain_in_plane_percent": 0.0, "strain_along_growth_axis_percent": -0.0, "mean_tensile_stress_in_plane_GPa": -0.1, "mean_bond_lengths_A": {"Ge–Ge": 2.447}, "band_gap_eV": {"HSE06": 0.812, "HSE06 with spin–orbit coupling": 0.716}, "HSE06_valleys_above_conduction_edge_eV": {"L": [-0.0, -0.0, 0.0, 0.0], "Γ": [0.09], "Δ": [0.24, 0.24, 0.24], "X": [0.44, 0.44, 0.44]}, "r2SCAN_splitting_of_top_two_valence_bands_eV": 0.0, "structure_before_relaxing": {"cell_A": [[3.995, 0.0, 0.0], [0.0, 5.65, 0.0], [0.0, 0.0, 3.995]], "symbols": ["Ge", "Ge", "Ge", "Ge"], "positions_A": [[0.0, 0.0, 0.999], [0.0, 1.412, 2.996], [1.998, 2.825, 2.996], [1.998, 4.238, 0.999]]}, "structure_after_relaxing": {"cell_A": [[3.995, 0.0, 0.0], [0.0, 5.65, 0.0], [0.0, 0.0, 3.995]], "symbols": ["Ge", "Ge", "Ge", "Ge"], "positions_A": [[0.0, 0.0, 0.999], [0.0, 1.412, 2.996], [1.998, 2.825, 2.996], [1.998, 4.238, 0.999]]}}, "superlattice_before_relaxing": {"cell_A": [[7.99, 0.0, 0.0], [0.0, 11.3, 0.0], [0.0, 0.0, 31.943]], "symbols": ["Ga", "P", "Ga", "P", "Ga", "Sb", "Ga", "P", "Ga", "P", "Ga", "P", "Ga", "P", "Ga", "Sb", "Ga", "P", "Ga", "P", "Ga", "P", "Ga", "P", "Ga", "P", "Ga", "Sb", "Ga", "Sb", "Ga", "Sb", "Ga", "P", "Ga", "P", "Ga", "Sb", "Ga", "P", "Ga", "P", "Ga", "P", "Ga", "P", "Ga", "Sb", "Ga", "P", "Ga", "P", "Ga", "P", "Ga", "P", "Ga", "P", "Ga", "Sb", "Ga", "Sb", "Ga", "Sb", "Ge", "Ge", "Ge", "Ge", "Ge", "Ge", "Ge", "Ge", "Ge", "Ge", "Ge", "Ge", "Ge", "Ge", "Ge", "Ge", "Ge", "Ge", "Ge", "Ge", "Ge", "Ge", "Ge", "Ge", "Ge", "Ge", "Ge", "Ge", "Ge", "Ge", "Ge", "Ge", "Ge", "Ge", "Ge", "Ge", "Ge", "Ge", "Ge", "Ge", "Ge", "Ge", "Ge", "Ge", "Ge", "Ge", "Ge", "Ge", "Ge", "Ge", "Ge", "Ge", "Ge", "Ge", "Ge", "Ge", "Ge", "Ge", "Ge", "Ge", "Ge", "Ge", "Ge", "Ge"], "positions_A": [[0.13, 0.018, 1.161], [0.021, 1.548, 2.939], [1.99, 2.869, 2.983], [2.001, 4.236, 1.031], [7.984, 0.16, 4.787], [0.01, 1.487, 6.996], [2.102, 2.992, 6.98], [2.002, 4.231, 4.943], [0.004, 5.578, 1.013], [0.019, 6.948, 2.975], [2.014, 8.328, 2.891], [2.001, 9.886, 1.071], [0.03, 5.604, 4.979], [0.052, 6.943, 7.012], [1.865, 8.491, 7.134], [1.996, 9.897, 4.961], [3.873, 0.114, 1.01], [3.973, 1.522, 2.978], [5.999, 2.849, 2.965], [5.987, 4.243, 1.035], [3.985, 0.25, 5.005], [3.964, 1.542, 7.018], [5.871, 2.963, 7.009], [5.988, 4.236, 4.951], [3.992, 5.509, 1.125], [3.962, 6.934, 2.965], [5.962, 8.189, 2.985], [5.99, 9.877, 1.046], [3.972, 5.534, 4.845], [3.984, 6.986, 6.994], [6.173, 8.351, 6.98], [5.98, 9.886, 4.931], [0.13, 0.018, 9.142], [0.021, 1.548, 10.92], [1.99, 2.869, 10.964], [2.001, 4.236, 9.012], [7.984, 0.16, 12.768], [0.01, 1.487, 14.978], [2.102, 2.992, 14.961], [2.002, 4.231, 12.925], [0.004, 5.578, 8.994], [0.019, 6.948, 10.956], [2.014, 8.328, 10.872], [2.001, 9.886, 9.052], [0.03, 5.604, 12.96], [0.052, 6.943, 14.993], [1.865, 8.491, 15.116], [1.996, 9.897, 12.942], [3.873, 0.114, 8.992], [3.973, 1.522, 10.959], [5.999, 2.849, 10.946], [5.987, 4.243, 9.016], [3.985, 0.25, 12.986], [3.964, 1.542, 14.999], [5.871, 2.963, 14.99], [5.988, 4.236, 12.933], [3.992, 5.509, 9.106], [3.962, 6.934, 10.946], [5.962, 8.189, 10.967], [5.99, 9.877, 9.027], [3.972, 5.534, 12.826], [3.984, 6.986, 14.975], [6.173, 8.351, 14.961], [5.98, 9.886, 12.912], [7.99, 0.0, 16.961], [7.99, 1.412, 18.959], [1.998, 2.825, 18.959], [1.998, 4.238, 16.961], [7.99, 0.0, 20.956], [7.99, 1.412, 22.954], [1.998, 2.825, 22.954], [1.998, 4.238, 20.956], [7.99, 0.0, 24.951], [7.99, 1.412, 26.949], [1.998, 2.825, 26.949], [1.998, 4.238, 24.951], [7.99, 0.0, 28.947], [7.99, 1.412, 30.944], [1.998, 2.825, 30.944], [1.998, 4.238, 28.947], [7.99, 5.65, 16.961], [7.99, 7.062, 18.959], [1.998, 8.475, 18.959], [1.998, 9.888, 16.961], [7.99, 5.65, 20.956], [7.99, 7.062, 22.954], [1.998, 8.475, 22.954], [1.998, 9.888, 20.956], [7.99, 5.65, 24.951], [7.99, 7.062, 26.949], [1.998, 8.475, 26.949], [1.998, 9.888, 24.951], [7.99, 5.65, 28.947], [7.99, 7.062, 30.944], [1.998, 8.475, 30.944], [1.998, 9.888, 28.947], [3.995, 0.0, 16.961], [3.995, 1.412, 18.959], [5.993, 2.825, 18.959], [5.993, 4.238, 16.961], [3.995, 0.0, 20.956], [3.995, 1.412, 22.954], [5.993, 2.825, 22.954], [5.993, 4.238, 20.956], [3.995, 0.0, 24.951], [3.995, 1.412, 26.949], [5.993, 2.825, 26.949], [5.993, 4.238, 24.951], [3.995, 0.0, 28.947], [3.995, 1.412, 30.944], [5.993, 2.825, 30.944], [5.993, 4.238, 28.947], [3.995, 5.65, 16.961], [3.995, 7.062, 18.959], [5.993, 8.475, 18.959], [5.993, 9.888, 16.961], [3.995, 5.65, 20.956], [3.995, 7.062, 22.954], [5.993, 8.475, 22.954], [5.993, 9.888, 20.956], [3.995, 5.65, 24.951], [3.995, 7.062, 26.949], [5.993, 8.475, 26.949], [5.993, 9.888, 24.951], [3.995, 5.65, 28.947], [3.995, 7.062, 30.944], [5.993, 8.475, 30.944], [5.993, 9.888, 28.947]]}, "superlattice_after_relaxing": {"cell_A": [[7.99, 0.0, 0.0], [0.0, 11.3, 0.0], [0.0, 0.0, 31.943]], "symbols": ["Ga", "P", "Ga", "P", "Ga", "Sb", "Ga", "P", "Ga", "P", "Ga", "P", "Ga", "P", "Ga", "Sb", "Ga", "P", "Ga", "P", "Ga", "P", "Ga", "P", "Ga", "P", "Ga", "Sb", "Ga", "Sb", "Ga", "Sb", "Ga", "P", "Ga", "P", "Ga", "Sb", "Ga", "P", "Ga", "P", "Ga", "P", "Ga", "P", "Ga", "Sb", "Ga", "P", "Ga", "P", "Ga", "P", "Ga", "P", "Ga", "P", "Ga", "Sb", "Ga", "Sb", "Ga", "Sb", "Ge", "Ge", "Ge", "Ge", "Ge", "Ge", "Ge", "Ge", "Ge", "Ge", "Ge", "Ge", "Ge", "Ge", "Ge", "Ge", "Ge", "Ge", "Ge", "Ge", "Ge", "Ge", "Ge", "Ge", "Ge", "Ge", "Ge", "Ge", "Ge", "Ge", "Ge", "Ge", "Ge", "Ge", "Ge", "Ge", "Ge", "Ge", "Ge", "Ge", "Ge", "Ge", "Ge", "Ge", "Ge", "Ge", "Ge", "Ge", "Ge", "Ge", "Ge", "Ge", "Ge", "Ge", "Ge", "Ge", "Ge", "Ge", "Ge", "Ge", "Ge", "Ge", "Ge", "Ge"], "positions_A": [[0.149, 0.017, 1.025], [0.024, 1.478, 2.885], [1.998, 2.802, 2.974], [2.0, 4.19, 1.017], [7.988, 0.087, 4.736], [0.01, 1.403, 6.958], [2.104, 2.908, 6.957], [2.003, 4.16, 4.932], [0.002, 5.542, 1.027], [0.023, 6.85, 3.011], [2.008, 8.224, 2.851], [2.004, 9.814, 1.056], [0.03, 5.525, 4.996], [0.048, 6.878, 7.002], [1.863, 8.418, 7.084], [2.001, 9.821, 4.906], [3.861, 0.028, 1.113], [3.975, 1.455, 3.03], [5.994, 2.78, 2.963], [5.992, 4.188, 1.032], [3.987, 0.175, 5.023], [3.966, 1.463, 7.018], [5.871, 2.883, 6.976], [5.992, 4.165, 4.937], [3.996, 5.529, 0.951], [3.968, 6.837, 2.901], [5.977, 8.089, 2.936], [5.998, 9.834, 1.032], [3.977, 5.458, 4.804], [3.984, 6.917, 6.954], [6.17, 8.289, 6.951], [5.981, 9.812, 4.88], [0.132, -0.058, 9.112], [0.025, 1.469, 10.896], [1.992, 2.8, 10.921], [2.001, 4.166, 8.975], [7.985, 0.067, 12.743], [-0.006, 1.46, 14.928], [2.134, 2.923, 14.918], [2.0, 4.154, 12.883], [0.003, 5.505, 8.966], [0.024, 6.87, 10.923], [2.016, 8.251, 10.819], [2.001, 9.809, 9.001], [0.011, 5.52, 12.916], [-0.001, 6.924, 14.92], [1.838, 8.404, 15.066], [2.0, 9.806, 12.886], [3.873, 0.033, 8.967], [3.971, 1.447, 10.914], [5.998, 2.765, 10.882], [5.989, 4.168, 8.969], [3.992, 0.146, 12.911], [3.998, 1.46, 14.893], [5.854, 2.94, 14.897], [5.986, 4.158, 12.839], [3.995, 5.438, 9.071], [3.963, 6.859, 10.923], [5.969, 8.109, 10.966], [5.99, 9.799, 9.019], [3.98, 5.454, 12.808], [4.0, 6.972, 14.946], [6.158, 8.406, 15.106], [5.986, 9.795, 12.931], [7.987, 0.009, 17.101], [7.99, 1.488, 19.029], [1.988, 2.892, 18.965], [2.011, 4.268, 16.95], [7.989, 0.078, 21.017], [7.99, 1.502, 22.997], [1.994, 2.915, 22.979], [1.997, 4.312, 20.966], [7.988, 0.081, 24.983], [7.984, 1.486, 26.98], [1.996, 2.888, 26.987], [1.996, 4.314, 24.99], [7.99, 0.093, 28.983], [8.023, 1.452, 31.012], [1.996, 2.903, 30.969], [1.998, 4.321, 28.969], [7.991, 5.678, 16.941], [7.988, 7.168, 18.92], [2.007, 8.582, 19.004], [1.985, 9.919, 16.958], [7.99, 5.733, 20.928], [7.99, 7.134, 22.953], [1.998, 8.552, 23.002], [1.996, 9.971, 21.01], [7.99, 5.731, 24.968], [7.985, 7.145, 26.971], [1.998, 8.556, 27.005], [1.996, 9.968, 25.001], [8.002, 5.733, 28.976], [8.011, 7.06, 31.029], [2.0, 8.535, 30.993], [1.997, 9.979, 29.006], [3.996, 0.065, 16.866], [3.996, 1.483, 18.906], [6.002, 2.895, 18.964], [5.978, 4.271, 16.942], [3.994, 0.084, 20.942], [3.992, 1.502, 22.954], [5.993, 2.915, 22.987], [5.99, 4.313, 20.969], [3.995, 0.085, 24.964], [3.999, 1.484, 26.984], [5.993, 2.907, 27.013], [5.991, 4.318, 25.001], [3.995, 0.095, 29.009], [3.965, 1.454, 31.062], [5.996, 2.847, 31.025], [5.992, 4.317, 29.03], [3.994, 5.637, 17.167], [3.993, 7.169, 19.045], [5.979, 8.581, 19.013], [6.002, 9.918, 16.98], [3.992, 5.726, 21.007], [3.992, 7.135, 22.999], [5.989, 8.546, 22.982], [5.991, 9.972, 21.007], [3.992, 5.728, 24.99], [3.999, 7.145, 26.973], [5.99, 8.566, 26.947], [5.992, 9.97, 24.959], [3.984, 5.731, 28.958], [3.976, 7.062, 30.991], [5.994, 8.422, 30.811], [5.993, 9.972, 28.938]]}, "run_times": ["r²SCAN+rVV10 relaxation of a strained layer in VASP, 2 runs (4 to 32 atoms): 65 to 2,016 s each on 16 vCPUs (AMD EPYC, Intel Xeon).", "r²SCAN and HSE06 levels of a strained layer in VASP, 2 runs (4 to 32 atoms): 246 to 2,522 s each on 16 vCPUs (AMD EPYC, Intel Xeon).", "r²SCAN levels of a strained layer, without and with spin–orbit coupling, in VASP, 2 runs (4 to 32 atoms): 62 to 643 s each on 16 vCPUs (Intel Xeon).", "r²SCAN relaxation of the superlattice in VASP (128 atoms): 2,226 s on 60 vCPUs (AMD EPYC)."]}